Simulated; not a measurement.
{"formula": "Y3CoRu2", "space_group": "P4/mmm", "property": "magnetic ground state among collinear orders", "method": {"name": "r²SCAN", "program": "dft", "known_error": "On metals of V to Ni other than oxides and halides in our tests, it told rightly whether a magnet has a net moment or is an antiferromagnet in 82 of 96, made strong magnets' net moments 14% too large on average, and gave moments to 13 of 22 that have no magnetic order. Its competing phases and elements may have used any of our builds. Put on one zero, their energies agreed within 0.13 meV per atom in nine of ten, but about one magnetic run in fifty ended in another state."}, "notes": ["The moments are spins alone, and a site's is that within a sphere whose radius is about 0.4 of its atom's shortest bond.", "A label such as Y2 counts that element's sites, in the structure's order.", "r²SCAN puts the magnetic metals Cr, Fe and Co too low in energy beside many of their compounds, so one that has been made can seem unstable, most of all where that element is among its competing phases.", "Plain r²SCAN's moments in the antiferromagnetic metals that we tested were about right where the measured ones are large, but 1 to 2 μB too high where those are about 2 μB or less. Plain r²SCAN also gives moments, small or large, to many metals that have no magnetic order."], "caution": "Some of these results are doubtful; see the notes after them.", "values": {"magnetic_order": "antiferromagnetic", "kind_of_order_is_decided_in_this_method": true, "net_moment_μB_per_formula_unit": 0.0, "site_moments_μB": {"Y2": [0.15, -0.15], "Co": [1.42, -1.42], "Ru": [0.03, -0.03]}, "list_of_orders": [{"order": "the ground state's order (spins opposed in none of the Co–Co pairs at 3.41 Å, none at 4.82 Å and all at 10.08 Å)", "energy_meV_per_magnetic_atom": -18.7}, {"order": "spins opposed in none of the Co–Co pairs at 3.41 Å, none at 4.82 Å and half at 10.08 Å", "energy_meV_per_magnetic_atom": -8.5}, {"order": "parallel spins", "energy_meV_per_magnetic_atom": 0}, {"order": "spins opposed in half of the Co–Co pairs at 3.41 Å, all at 4.82 Å and all at 10.08 Å", "energy_meV_per_magnetic_atom": 42}, {"order": "spins opposed in all of the Co–Co pairs at 3.41 Å, none at 4.82 Å and all at 10.08 Å", "energy_meV_per_magnetic_atom": 120}]}, "structure": {"cell": {"a": 3.396, "c": 10.154}, "sites": [["Y", "1a", 0, 0, 0], ["Y", "2g", 0, 0, 0.3332], ["Co", "1d", 0.5, 0.5, 0.5], ["Ru", "2h", 0.5, 0.5, 0.1693]], "relaxed_in": "r²SCAN", "starting_structure": "a calculated one from the Alexandria database"}, "ground_state": {"method": "r²SCAN", "program": "dft", "energy_above_hull_meV_per_atom": 47}, "notes_on_the_results": {"notes": ["By their coarse meshes of k-points, the list's energies can be several meV off.", "Spins are parallel out to 9.61 Å, and opposed in all of the Co–Co pairs at 10.15 Å and in none at 10.19 Å. The spins form alternating (001) layers, 10.2 Å apart.", "This is the lowest state found from nine collinear starts. The list's distances and energies, per Co, are from rougher runs with fewer k-points, on the structure relaxed from parallel spins. With the two compared states relaxed and with the full k-points, this state lies 22 meV per Co below parallel spins. The list leaves out further states, from +72 up."]}}